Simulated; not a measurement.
{"material": "amorphous In₆₆Sn₂₃Hf₁₁ oxide", "family": "amorphous oxide semiconductors", "design": {"base": "In", "second": "Sn", "second_percent": 23, "third": "Hf", "third_percent": 11, "fourth": null, "fourth_percent": 0}, "nominal_atomic_percent": {"Hf": 4.12, "In": 24.72, "O": 62.55, "Sn": 8.61}, "method": "One cell of this glass, which learned potentials quenched from the melt and DFT then relaxed. One cell's values scatter about the glass's. Springs kept the hot anions from pairing. So fast a quench leaves more disorder than a real glass has, and the composition may really crystallise or unmix. VASP then calculated the cells in r²SCAN+rVV10 at one k-point, without spin. A cell counts as relaxed if no force is over 0.15 eV/Å. A learned potential proposes how the ions follow a strain or a field, and directions in which it slides are pinned. That can leave one cell's modulus a fifth too high. The moduli are Voigt's averages, an upper bound. Neighbours are counted within 1.32 times the cation's usual distance to its three nearest anions, and their means are over the cations. The mean bond length averages each kind of bond's median. The formation energy is from the elements' crystals and molecules, whose runs had their own cutoff and k-meshes, with no correction. The electrons' responses are plain r²SCAN's. ε∞ is from our DFT code, by perturbation theory on a 3×3×3 mesh, with the cells as VASP had relaxed them. The ions' part of κ is VASP's, with Born charges from a finite field at one k-point. The spectrum is VASP's, of independent electrons on a 3×3×3 mesh, with the empty bands raised by HSE06's shift. Tauc's line is fitted where α is 30,000 to 200,000 per cm, and no gap is given where it ends well below the cells' lowest transitions. The index is at 633 nm, from our DFT code's ε∞, with that spectrum's dispersion.", "check_against_measurements": {"summary": "Against measurements on dense films and bulk glasses of oxides and oxynitrides, this method's mean error, and its root-mean-square error in a change, were: density 1% low and 5% (45 cases); Young's modulus 18% low and 21% (29 cases); index 1% high and 3% (34 cases); dielectric constant κ 3% low and 37% (76 cases); Tauc gap 13% low and 23% (31 cases, and 1 with no value). Over amorphous materials of all sorts, they were 1% high and 2% for 50 bond lengths, and 1% high and 13% for 53 coordination numbers. No formation energy or thermal conductivity was compared. Those cases had ε∞ from VASP's finite field at one k-point, so the index and κ with our DFT code's ε∞ haven't been compared with measurements.", "properties": {"density": {"bar": "met", "least_change_taken_as_resolved": "12%"}, "Young's modulus": {"bar": "missed, with an error in a change of 21% (23% among films), against a bar of 11% and 64% for predicting no change", "least_change_taken_as_resolved": "26%"}, "refractive index": {"bar": "missed, with an error in a change of 4.1% among films, against a bar of 3.5% and 19% for predicting no change", "least_change_taken_as_resolved": "7%"}, "dielectric constant κ": {"bar": "missed, with an error in a change of 37% (45% among films), against a bar of 15% and 90% for predicting no change", "least_change_taken_as_resolved": "57%"}, "mean bond length": {"bar": "missed, with an error in a change of 2.7% among films, against a bar of 2% and 22% for predicting no change", "least_change_taken_as_resolved": "4%"}, "mean coordination number": {"bar": "missed, with an error in a change of 13% (15% among films), against a bar of 10% and 69% for predicting no change", "least_change_taken_as_resolved": "17%"}}}, "atoms_in_the_cell": {"Hf": 4, "In": 24, "O": 60, "Sn": 8}, "density_g_per_cm3": 7.205, "youngs_modulus_gpa": 103.441, "mean_coordination": 5.833, "mean_bond_length_angstrom": 2.138, "formation_energy_ev_per_atom": -2.006, "static_dielectric_constant": 17.305, "refractive_index": 2.162, "bulk_modulus_gpa": 119.49, "shear_modulus_gpa": 38.15, "electronic_dielectric_constant": 4.442, "hse06_gap_between_levels_at_gamma_ev": 2.343, "failures": [], "structure_from_the_learned_potential": {"cubic_cell_side_angstrom": 10.76, "positions_angstrom": {"Hf": [[8.26, 0.899, 7.067], [2.406, 10.321, 9.122], [7.556, 0.6, 0.894], [6.248, 3.435, 7.033]], "In": [[1.555, 7.676, 0.544], [7.836, 8.648, 6.355], [4.775, 5.721, 9.673], [8.477, 5.658, 6.713], [7.598, 6.802, 1.157], [6.411, 5.358, 4.101], [2.18, 1.993, 3.554], [0.356, 3.994, 1.08], [0.411, 0.273, 6.256], [4.482, 6.743, 6.297], [4.297, 10.569, 1.142], [9.614, 6.79, 9.482], [3.408, 2.985, 0.362], [3.586, 10.057, 6.123], [9.32, 2.631, 3.822], [9.618, 9.771, 9.376], [6.122, 1.43, 4.015], [9.576, 9.242, 3.215], [2.466, 5.149, 3.833], [5.418, 0.764, 8.808], [0.57, 0.4, 1.284], [2.2, 9.254, 3.49], [6.403, 8.496, 9.308], [4.445, 6.821, 1.98]], "O": [[9.348, 7.195, 5.516], [6.266, 5.296, 6.181], [0.327, 9.176, 4.756], [4.722, 4.707, 0.934], [8.231, 8.314, 10.431], [9.524, 1.165, 5.279], [9.985, 1.514, 7.771], [0.328, 6.575, 7.69], [2.896, 6.782, 9.847], [3.661, 1.065, 9.996], [0.567, 0.268, 9.923], [4.737, 1.923, 1.653], [7.65, 2.055, 2.656], [6.087, 4.298, 8.898], [1.902, 1.414, 7.809], [8.549, 4.673, 4.782], [4.154, 8.884, 2.71], [5.506, 3.426, 3.781], [2.315, 3.368, 5.136], [2.841, 9.369, 0.026], [5.049, 10.638, 4.79], [4.539, 2.407, 7.096], [2.302, 3.741, 2.269], [7.878, 9.561, 4.422], [0.221, 8.324, 9.836], [0.21, 1.812, 2.781], [2.17, 0.348, 4.991], [1.478, 9.46, 7.373], [7.023, 1.989, 8.357], [6.267, 10.519, 2.366], [0.922, 3.864, 7.998], [6.972, 2.535, 0.227], [7.32, 4.961, 2.233], [8.118, 7.27, 7.967], [4.338, 5.999, 4.141], [4.122, 10.063, 8.045], [9.452, 9.834, 7.186], [1.398, 2.459, 0.139], [2.529, 0.374, 2.249], [8.407, 3.892, 7.65], [9.744, 3.09, 10.322], [3.005, 5.373, 7.031], [6.411, 7.29, 2.922], [8.29, 5.473, 10.382], [2.836, 8.139, 5.48], [8.444, 0.52, 9.913], [5.971, 10.325, 10.513], [5.665, 7.202, 0.249], [0.884, 6.235, 4.718], [0.515, 5.651, 10.495], [5.897, 8.11, 5.571], [6.909, 10.123, 7.699], [9.237, 10.601, 1.679], [10.275, 4.365, 2.874], [3.233, 4.068, 9.275], [2.382, 6.736, 2.225], [9.286, 7.265, 2.468], [5.181, 7.211, 8.225], [7.087, 2.024, 5.784], [0.704, 9.114, 2.026]], "Sn": [[7.927, 3.64, 9.611], [1.775, 5.556, 8.787], [0.835, 7.785, 6.156], [2.732, 3.251, 7.136], [0.399, 2.235, 9.133], [5.962, 9.075, 3.786], [6.104, 3.441, 1.807], [9.816, 5.994, 3.885]]}}, "structure_relaxed_by_dft": {"cubic_cell_side_angstrom": 10.743, "positions_angstrom": {"Hf": [[8.254, 0.894, 7.051], [2.39, 10.304, 9.099], [7.544, 0.596, 0.871], [6.235, 3.439, 7.012]], "In": [[1.554, 7.667, 0.55], [7.817, 8.636, 6.342], [4.759, 5.718, 9.658], [8.484, 5.653, 6.712], [7.582, 6.794, 1.153], [6.407, 5.354, 4.095], [2.187, 1.981, 3.55], [0.356, 3.985, 1.083], [0.419, 0.266, 6.239], [4.473, 6.728, 6.28], [4.294, 10.542, 1.146], [9.592, 6.781, 9.474], [3.398, 2.973, 0.37], [3.616, 10.041, 6.113], [9.308, 2.623, 3.822], [9.596, 9.75, 9.357], [6.132, 1.427, 4.008], [9.561, 9.241, 3.211], [2.45, 5.138, 3.83], [5.409, 0.779, 8.803], [0.573, 0.397, 1.279], [2.199, 9.242, 3.49], [6.386, 8.486, 9.282], [4.432, 6.804, 1.981]], "O": [[9.317, 7.195, 5.501], [6.262, 5.301, 6.175], [0.329, 9.164, 4.759], [4.719, 4.699, 0.934], [8.212, 8.31, 10.429], [9.506, 1.137, 5.259], [9.986, 1.521, 7.733], [0.306, 6.554, 7.676], [2.88, 6.772, 9.83], [3.656, 1.066, 9.989], [0.562, 0.261, 9.898], [4.729, 1.914, 1.665], [7.647, 2.046, 2.639], [6.071, 4.299, 8.875], [1.912, 1.406, 7.805], [8.54, 4.655, 4.779], [4.149, 8.86, 2.712], [5.51, 3.423, 3.786], [2.3, 3.359, 5.131], [2.836, 9.357, 0.03], [5.044, 10.63, 4.762], [4.527, 2.41, 7.07], [2.31, 3.726, 2.266], [7.864, 9.564, 4.414], [0.223, 8.308, 9.825], [0.211, 1.804, 2.787], [2.183, 0.343, 4.991], [1.469, 9.435, 7.38], [7.01, 1.996, 8.329], [6.272, 10.485, 2.34], [0.903, 3.855, 7.982], [6.948, 2.526, 0.216], [7.321, 4.948, 2.224], [8.094, 7.266, 7.966], [4.328, 5.983, 4.135], [4.123, 10.049, 8.043], [9.439, 9.813, 7.172], [1.387, 2.442, 0.144], [2.528, 0.369, 2.246], [8.397, 3.885, 7.638], [9.72, 3.087, 10.312], [2.991, 5.364, 7.021], [6.411, 7.273, 2.923], [8.27, 5.464, 10.364], [2.838, 8.124, 5.479], [8.433, 0.538, 9.864], [5.971, 10.307, 10.488], [5.648, 7.202, 0.249], [0.875, 6.225, 4.725], [0.506, 5.637, 10.483], [5.877, 8.11, 5.56], [6.892, 10.114, 7.672], [9.225, 10.587, 1.658], [10.289, 4.363, 2.885], [3.211, 4.054, 9.266], [2.366, 6.719, 2.231], [9.269, 7.257, 2.463], [5.159, 7.203, 8.206], [7.095, 2.036, 5.767], [0.699, 9.093, 2.029]], "Sn": [[7.909, 3.635, 9.595], [1.756, 5.541, 8.774], [0.839, 7.772, 6.154], [2.715, 3.244, 7.127], [0.39, 2.23, 9.122], [5.961, 9.06, 3.77], [6.097, 3.432, 1.808], [9.794, 5.988, 3.88]]}}, "run_times": ["r²SCAN response to a field in our DFT code, 4 runs (96 to 99 atoms): 31 to 35 s each on one H100."]}